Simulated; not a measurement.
{"formula": "C30H26Cu3N4O10", "space_group": "P-1", "property": "orbital make-up of the electronic states", "method": {"name": "r²SCAN+rVV10, with Löwdin's projections of the states", "program": "our DFT code", "known_error": "In our tests on 61 crystals, our DFT code and VASP agreed within 0.05 eV on a centre and 1 point on a share nine times in ten, but another choice of orbitals often changes a share by 10 to 60% of itself, and typically moves a centre by 0.1 eV, or by 0.3 for an early metal's d and 0.7 for a metal's p."}, "notes": ["Our DFT code projects the states on free atoms' orbitals, made orthogonal by Löwdin's method, and our own script averages over energy, so counts and shares are approximate.", "A shell's centre is the mean energy of the middle 80% of its filled states, over all its element's atoms, and its marks are the means around their 10% and 90% points. Its count includes its share of the bonds, so a formally empty shell has one too.", "Energies are from the valence-band top, and states are counted down to −12 eV. A shell may have gaps between its marks, so its centre is a mean and needn't be a level. Weight in a distant band can pull a mark far out, and the centre too.", "The shares of the highest filled and the lowest empty state are means over any states that are degenerate with them. Those within 0.3 eV can differ, since a flatter band nearby can outweigh that state.", "The rest of the states lies in shells that aren't named, such as most elements' outer s, or in no orbital, as between the atoms. Most metals' empty p shells aren't projected on, so their neighbours' counts and shares take in part of that weight.", "The remaining notes are on the crystal's structure and ground state.", "r²SCAN binds monovalent Cu in oxides too weakly against divalent Cu and the metal, by about 0.1 eV for each Cu atom in our test against measurement. So it makes Cu₂O unstable against CuO and Cu, though the real one is stable.", "Without a U, the gap in r²SCAN+rVV10 of a compound with moments on an open d shell can be several times too narrow.", "r²SCAN+rVV10 can choose the wrong magnetic order, or give one to a crystal that really has none."], "caution": "Some of these results are doubtful; see the notes after them.", "values": {"filled_shells": {"N 2p": {"electrons_per_atom": 3.2, "centre_eV": -5.97, "lower_mark_eV": -10.0, "upper_mark_eV": -1.8}, "H 1s": {"electrons_per_atom": 0.6, "centre_eV": -6.54, "lower_mark_eV": -10.2, "upper_mark_eV": -3.7}, "Cu 3d": {"electrons_per_atom": 9.2, "centre_eV": -2.95, "lower_mark_eV": -5.5, "upper_mark_eV": -1.4}, "C 2p": {"electrons_per_atom": 2.7, "centre_eV": -5.84, "lower_mark_eV": -10.2, "upper_mark_eV": -1.6}, "O 2p": {"electrons_per_atom": 4.7, "centre_eV": -5.1, "lower_mark_eV": -9.0, "upper_mark_eV": -1.5}}, "shares_within_0.3_eV_of_the_valence_band_top_percent": {"C 2p": 55, "O 2p": 34, "Cu 3d": 6, "N 2p": 3, "the rest": 2}, "shares_within_0.3_eV_of_the_conduction_band_bottom_percent": {"Cu 3d": 53, "O 2p": 16, "C 2p": 15, "N 2p": 8, "H 1s": 2, "the rest": 7}, "shares_of_the_highest_filled_state_percent": {"C 2p": 52, "O 2p": 37, "Cu 3d": 8, "N 2p": 1, "the rest": 2}, "shares_of_the_lowest_empty_state_percent": {"Cu 3d": 55, "O 2p": 14, "C 2p": 13, "N 2p": 9, "H 1s": 2, "the rest": 8}, "other_spins_edge_below_the_valence_band_top_eV": 0.06, "other_spins_edge_above_the_conduction_band_bottom_eV": 0.26, "top_and_bottom_have_opposite_spins": true}, "structure": {"cell": {"a": 7.756, "b": 10.124, "c": 10.158, "alpha": 112.21, "beta": 94.37, "gamma": 106.36}, "sites": [["N", "2i", 0.155, 0.1543, 0.1969], ["N", "2i", 0.3031, 0.1283, 0.2542], ["H", "2i", 0.1066, 0.5517, 0.4133], ["H", "2i", 0.0596, 0.8355, 0.3142], ["H", "2i", 0.0715, 0.3195, 0.9176], ["H", "2i", 0.1425, 0.9982, 0.698], ["H", "2i", 0.1658, 0.3739, 0.6088], ["H", "2i", 0.2494, 0.3725, 0.3553], ["H", "2i", 0.2971, 0.3673, 0.8845], ["H", "2i", 0.2646, 0.2298, 0.4613], ["H", "2i", 0.3157, 0.1593, 0.9313], ["H", "2i", 0.2619, 0.3793, 0.0591], ["H", "2i", 0.2797, 0.7235, 0.1817], ["H", "2i", 0.4504, 0.5568, 0.7937], ["H", "2i", 0.4451, 0.2771, 0.6791], ["Cu", "1a", 0, 0, 0], ["Cu", "2i", 0.4024, 0.9902, 0.1224], ["C", "2i", 0.0127, 0.6688, 0.7658], ["C", "2i", 0.0142, 0.5251, 0.6703], ["C", "2i", 0.1394, 0.2872, 0.2641], ["C", "2i", 0.1667, 0.7648, 0.8781], ["C", "2i", 0.1683, 0.4853, 0.6817], ["C", "2i", 0.1777, 0.8293, 0.3727], ["C", "2i", 0.2081, 0.3142, 0.942], ["C", "2i", 0.2047, 0.8855, 0.5218], ["C", "2i", 0.3031, 0.7683, 0.2993], ["C", "2i", 0.3272, 0.7255, 0.8865], ["C", "2i", 0.3267, 0.5862, 0.7871], ["C", "2i", 0.3538, 0.181, 0.3954], ["C", "2i", 0.3611, 0.8857, 0.605], ["C", "2i", 0.455, 0.7662, 0.3762], ["C", "2i", 0.4874, 0.824, 0.5302], ["O", "2i", 0.0861, 0.9446, 0.5942], ["O", "2i", 0.1742, 0.8962, 0.9812], ["O", "2i", 0.1935, 0.1596, 0.8974], ["O", "2i", 0.3774, 0.9461, 0.7447], ["O", "2i", 0.4723, 0.8293, 0.989]], "relaxed_in": "r²SCAN+rVV10", "starting_structure": "a measured one from the Crystallography Open Database"}, "ground_state": {"method": "r²SCAN+rVV10", "program": "our DFT code", "energy_above_hull_meV_per_atom": 274, "magnetic_order": "ferrimagnetic", "kind_of_order_is_decided_in_this_method": false}, "notes_on_the_results": {"notes": ["What a shell has below the lowest energy that is counted, as in the 2s bands of N, O and F, is left out, so its count can be short. That limit may run through a band here, so the marks and centres of N 2p, H 1s and C 2p may depend on it.", "The remaining notes are on the crystal's structure and ground state.", "Its volume ends 6% smaller than in the measured structure from which it began. The calculation leaves out thermal and zero-point expansion.", "The magnetic order is undecided, since the lowest states are too close to rank with confidence."]}, "run_times": {"this_property": ["Our DFT code, r²SCAN+rVV10 single point with density of states (73 atoms, 4×4×4 k-mesh, 336-point k-mesh for the density of states, spin-polarised): 9.7 min on 16 vCPUs (AMD EPYC)."]}}